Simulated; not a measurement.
{"formula": "Sr5Al5Bi", "space_group": "P-6m2", "property": "orbital make-up of the electronic states", "method": {"name": "r²SCAN, with Löwdin's projections of the states", "program": "our DFT code", "known_error": "In our tests on 61 crystals, our DFT code and VASP agreed within 0.05 eV on a centre and 1 point on a share nine times in ten, but another choice of orbitals often changes a share by 10 to 60% of itself, and typically moves a centre by 0.1 eV, or by 0.3 for an early metal's d and 0.7 for a metal's p."}, "notes": ["Our DFT code projects the states on free atoms' orbitals, made orthogonal by Löwdin's method, and our own script averages over energy, so counts and shares are approximate.", "A shell's centre is the mean energy of the middle 80% of its filled states, over all its element's atoms, and its marks are the means around their 10% and 90% points. Its count includes its share of the bonds, so a formally empty shell has one too.", "Energies are from the Fermi level, and states are counted down to −17 eV. A shell may have gaps between its marks, so its centre is a mean and needn't be a level. Weight in a distant band can pull a mark far out, and the centre too.", "Densities of states are of both spins, and are converged to about 5%, except beside narrow peaks and in dips. Those at the Fermi level are averaged over about 0.1 eV, so beside a steep edge they take in its tail.", "The rest of the states lies in shells that aren't named, such as most elements' outer s, or in no orbital, as between the atoms. Most metals' empty p shells aren't projected on, so their neighbours' counts and shares take in part of that weight.", "The empty d shell of Sr is projected on for the shares, and not for the counts.", "The d shell of Sr is wide enough to take in part of the neighbours' states, so its weight at the Fermi level can be too high.", "These states are calculated without spin–orbit coupling, which would split Bi 6p."], "values": {"filled_shells": {"Al 3p": {"electrons_per_atom": 2.7, "centre_eV": -2.41, "lower_mark_eV": null, "upper_mark_eV": -0.6}, "Bi 6s": {"electrons_per_atom": 1.8, "centre_eV": -10.91, "lower_mark_eV": -11.0, "upper_mark_eV": -10.5}, "Bi 6p": {"electrons_per_atom": 4.7, "centre_eV": -2.38, "lower_mark_eV": -3.2, "upper_mark_eV": -1.5}}, "states_at_the_fermi_level_per_eV_per_atom": 0.093, "mean_states_per_eV_per_atom_in_ranges_from_the_fermi_level": {"−1.5 to 0 eV": 0.42, "−0.3 to 0 eV": 0.18, "0 to 0.3 eV": 0.21, "0 to 1.5 eV": 0.6}, "shares_at_the_fermi_level_percent": {"Sr 4d": 41, "Al 3p": 39, "Bi 6p": 3, "Bi 6s": 2, "the rest": 16}, "states_at_the_fermi_level_per_eV_per_atom_of_its_element": {"Sr 4d": 0.083, "Al 3p": 0.081, "Bi 6s": 0.016, "Bi 6p": 0.031}}, "structure": {"cell": {"a": 5.848, "c": 10.85}, "sites": [["Sr", "1a", 0, 0, 0], ["Sr", "2h", "1/3", "2/3", 0.3284], ["Sr", "2i", "2/3", "1/3", 0.2109], ["Al", "2g", 0, 0, 0.3085], ["Al", "3k", 0.8266, 0.1734, 0.5], ["Bi", "1c", "1/3", "2/3", 0]], "relaxed_in": "r²SCAN", "starting_structure": "a calculated one, made by putting other elements into a structure from the Materials Project or the Crystallography Open Database and relaxing it with the learned potential PET-OMat"}, "ground_state": {"method": "r²SCAN", "program": "our DFT code", "energy_above_hull_meV_per_atom": 9, "magnetic_order": "none"}, "notes_on_the_results": {"notes": ["Part of Al 3p lies far down, among the s bands, which pull its lower mark down to −6.1 eV, so that isn't given as a value.", "Within 1.5 eV of the Fermi level the density of states, per eV and atom and averaged over about 0.1 eV, is highest (0.80) at +0.55 eV. Within 1.5 eV of the Fermi level it is lowest (0.080) at +0.05 eV."]}, "run_times": {"this_property": ["Our DFT code, r²SCAN single point with density of states, 2 runs (11 atoms, 196 k-points, 1,014-point k-mesh for the density of states): 22 to 24 s each on 16 vCPUs (AMD EPYC).", "Of these, the runs added for the analysis of the shells (methods run: r²SCAN) used 5.9 vCPU-minutes.", "Of these, the runs added for the analysis of the Fermi level (methods run: r²SCAN) used 6.4 vCPU-minutes.", "A calculation may also rest on runs that weren't added for it."]}}